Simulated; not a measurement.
{"material": "amorphous Ca₀.₈Zr₀.₂O₁.₂ on GaN", "family": "amorphous insulators on GaN and silicon carbide", "design": {"channel": "GaN", "host": "Ca", "guest": "Zr", "share": 0.2, "nitrogen": 0}, "what": "one periodic stack of amorphous Ca₀.₈Zr₀.₂O₁.₂ and GaN(0001), with two interfaces", "formula": "Ca40Ga120Zr10H18N120O69", "method": "Quenched from the melt with the learned potential PET-MAD, and partly relaxed in r²SCAN with the channel's inner planes held. The barriers use this stack's line-up, HSE06 edges for the channel, and dielectric-dependent PBE0 edges for the vibrating glass. The channel is two mirrored halves, whose backs are capped with hydrogen and face each other across a gap.", "check_against_measurements": {"summary": "Barriers for holes were compared with 18 photoemission values from three groups, mostly of simple oxides on GaN. A change of insulator within one group's values was 0.63 eV off, against 1.03 eV for predicting no change, but among the metal oxides alone it was hardly better than predicting no change. Barriers for electrons failed the same check (1.6 eV off, no better than no change), and oxynitrides, the interface's own dipole and the other properties are unchecked.", "properties": {"barrier for holes": {"bar": "missed, with an error in a change of 0.63 eV, where 0.5 was allowed and predicting no change gives 1.03", "least_change_taken_as_resolved": "0.65 eV"}}, "failed": {"barrier for electrons": "an error in a change of 1.63 eV, against a bar of 0.50 and 1.60 for predicting no change"}}, "known_limit": "Against 12 measured cases on GaN and SiC, ten of this method's conduction edges were within about 0.8 eV, as often high as low. MgO's was about 3 eV too low, and that of an oxide of Al and Ti 1.5 eV too high. So a change in the barrier for electrons between insulators was no better than predicting none.", "caveats": ["By our own rule, a cell is partly crystallised if its cations' strongest Bragg peak is over half a perfect crystal's. Glassy ones have 0.15 to 0.4 of it, and some lie between.", "The hybrid's gaps of these glasses can miss those of real films by about 2 eV either way. Silica's is 9.9 eV against a measured 8.9 (Afanas'ev and Stesmans, 2000), and MgO's barriers on GaN are 2.3 eV for holes and 0.1 for electrons, against a measured 1.2 and 2.8 (Supardan and colleagues, 2019)."], "quench_ps": 13.8, "partly_crystallised": false, "strongest_bragg_peak_of_the_cations": 0.354, "barriers_ev": {"electrons": 0.926, "holes": 1.251}, "r2scan_gap_at_one_k_point_ev": 1.965, "largest_force_left_ev_angstrom": 0.043, "structure_from_learned_potential": {"lattice_angstrom": [[9.567, 5.524, 0.0], [-9.567, 5.524, 0.0], [0.0, 0.0, 51.894]], "sites_fractional": [["Ga", 0.0032, 0.4968, 0.5405], ["Ga", 0.1772, 0.8395, 0.5431], ["Ga", 0.0019, 0.9953, 0.5429], ["Ga", 0.1661, 0.3275, 0.5433], ["Ga", 0.3393, 0.6643, 0.5448], ["Ga", 0.3367, 0.1698, 0.5437], ["Ga", 0.4964, 0.5002, 0.5304], ["Ga", 0.6651, 0.8306, 0.5408], ["Ga", 0.5021, 0.9973, 0.5366], ["Ga", 0.6749, 0.3274, 0.5384], ["Ga", 0.8396, 0.6662, 0.5392], ["Ga", 0.8342, 0.1629, 0.5405], ["N", 0.1727, 0.6673, 0.5303], ["N", 0.3369, 0.0063, 0.5283], ["N", 0.1691, 0.164, 0.5297], ["N", 0.3272, 0.4948, 0.5279], ["N", 0.4979, 0.8247, 0.5276], ["N", 0.5053, 0.3346, 0.5287], ["N", 0.6688, 0.6659, 0.5276], ["N", 0.8349, 0.9958, 0.5289], ["N", 0.672, 0.1643, 0.5261], ["N", 0.8378, 0.4983, 0.5273], ["N", 0.0062, 0.8329, 0.5286], ["N", 0.0025, 0.3295, 0.5287], ["Ga", 0.1681, 0.6677, 0.4921], ["Ga", 0.3323, 0.0005, 0.4909], ["Ga", 0.1668, 0.1663, 0.4919], ["Ga", 0.328, 0.4996, 0.49], ["Ga", 0.499, 0.8305, 0.4905], ["Ga", 0.4999, 0.3297, 0.4899], ["Ga", 0.6699, 0.6698, 0.4894], ["Ga", 0.8343, 1.0, 0.4912], ["Ga", 0.6682, 0.1662, 0.4894], ["Ga", 0.8347, 0.5001, 0.4902], ["Ga", 0.0023, 0.8348, 0.4912], ["Ga", 0.0002, 0.3326, 0.4911], ["N", 0.0, 0.5, 0.4783], ["N", 0.1667, 0.8333, 0.4783], ["N", 0.0, 0.0, 0.4783], ["N", 0.1667, 0.3333, 0.4783], ["N", 0.3333, 0.6667, 0.4783], ["N", 0.3333, 0.1667, 0.4783], ["N", 0.5, 0.5, 0.4783], ["N", 0.6667, 0.8333, 0.4783], ["N", 0.5, 0.0, 0.4783], ["N", 0.6667, 0.3333, 0.4783], ["N", 0.8333, 0.6667, 0.4783], ["N", 0.8333, 0.1667, 0.4783], ["Ga", 0.0, 0.5, 0.4406], ["Ga", 0.1667, 0.8333, 0.4406], ["Ga", 0.0, 0.0, 0.4406], ["Ga", 0.1667, 0.3333, 0.4406], ["Ga", 0.3333, 0.6667, 0.4406], ["Ga", 0.3333, 0.1667, 0.4406], ["Ga", 0.5, 0.5, 0.4406], ["Ga", 0.6667, 0.8333, 0.4406], ["Ga", 0.5, 0.0, 0.4406], ["Ga", 0.6667, 0.3333, 0.4406], ["Ga", 0.8333, 0.6667, 0.4406], ["Ga", 0.8333, 0.1667, 0.4406], ["N", 0.1667, 0.6667, 0.4282], ["N", 0.3333, 1.0, 0.4282], ["N", 0.1667, 0.1667, 0.4282], ["N", 0.3333, 0.5, 0.4282], ["N", 0.5, 0.8333, 0.4282], ["N", 0.5, 0.3333, 0.4282], ["N", 0.6667, 0.6667, 0.4282], ["N", 0.8333, 1.0, 0.4282], ["N", 0.6667, 0.1667, 0.4282], ["N", 0.8333, 0.5, 0.4282], ["N", 0.0, 0.8333, 0.4282], ["N", 1.0, 0.3333, 0.4282], ["Ga", 0.1667, 0.6667, 0.3905], ["Ga", 0.3333, 1.0, 0.3905], ["Ga", 0.1667, 0.1667, 0.3905], ["Ga", 0.3333, 0.5, 0.3905], ["Ga", 0.5, 0.8333, 0.3905], ["Ga", 0.5, 0.3333, 0.3905], ["Ga", 0.6667, 0.6667, 0.3905], ["Ga", 0.8333, 1.0, 0.3905], ["Ga", 0.6667, 0.1667, 0.3905], ["Ga", 0.8333, 0.5, 0.3905], ["Ga", 0.0, 0.8333, 0.3905], ["Ga", 1.0, 0.3333, 0.3905], ["N", 0.0, 0.5, 0.3782], ["N", 0.1667, 0.8333, 0.3782], ["N", 0.0, 0.0, 0.3782], ["N", 0.1667, 0.3333, 0.3782], ["N", 0.3333, 0.6667, 0.3782], ["N", 0.3333, 0.1667, 0.3782], ["N", 0.5, 0.5, 0.3782], ["N", 0.6667, 0.8333, 0.3782], ["N", 0.5, 0.0, 0.3782], ["N", 0.6667, 0.3333, 0.3782], ["N", 0.8333, 0.6667, 0.3782], ["N", 0.8333, 0.1667, 0.3782], ["Ga", 0.0, 0.5, 0.3405], ["Ga", 0.1667, 0.8333, 0.3405], ["Ga", 0.0, 0.0, 0.3405], ["Ga", 0.1667, 0.3333, 0.3405], ["Ga", 0.3333, 0.6667, 0.3405], ["Ga", 0.3333, 0.1667, 0.3405], ["Ga", 0.5, 0.5, 0.3405], ["Ga", 0.6667, 0.8333, 0.3405], ["Ga", 0.5, 0.0, 0.3405], ["Ga", 0.6667, 0.3333, 0.3405], ["Ga", 0.8333, 0.6667, 0.3405], ["Ga", 0.8333, 0.1667, 0.3405], ["N", 0.1667, 0.6667, 0.3281], ["N", 0.3333, 1.0, 0.3281], ["N", 0.1667, 0.1667, 0.3281], ["N", 0.3333, 0.5, 0.3281], ["N", 0.5, 0.8333, 0.3281], ["N", 0.5, 0.3333, 0.3281], ["N", 0.6667, 0.6667, 0.3281], ["N", 0.8333, 1.0, 0.3281], ["N", 0.6667, 0.1667, 0.3281], ["N", 0.8333, 0.5, 0.3281], ["N", 0.0, 0.8333, 0.3281], ["N", 1.0, 0.3333, 0.3281], ["H", 0.3333, 1.0, 0.3085], ["H", 0.1667, 0.1667, 0.3085], ["H", 0.3333, 0.5, 0.3085], ["H", 0.5, 0.8333, 0.3085], ["H", 0.6667, 0.6667, 0.3085], ["H", 0.6667, 0.1667, 0.3085], ["H", 0.8333, 0.5, 0.3085], ["H", 0.0, 0.8333, 0.3085], ["H", 1.0, 0.3333, 0.3085], ["Ga", 0.0054, 0.504, 0.9981], ["Ga", 0.1617, 0.8276, 0.0009], ["Ga", 0.0178, 0.0111, 0.9996], ["Ga", 0.1676, 0.3354, 0.0084], ["Ga", 0.33, 0.6685, 0.9998], ["Ga", 0.3497, 0.1676, 0.9987], ["Ga", 0.4904, 0.4926, 0.998], ["Ga", 0.6584, 0.8325, 0.9977], ["Ga", 0.4957, 0.0015, 0.0079], ["Ga", 0.6732, 0.3382, 0.997], ["Ga", 0.8348, 0.6786, 0.995], ["Ga", 0.8322, 0.1631, 0.9965], ["N", 0.1661, 0.6651, 0.0136], ["N", 0.3266, 0.9951, 0.0144], ["N", 0.183, 0.1747, 0.0134], ["N", 0.3335, 0.5049, 0.0135], ["N", 0.4976, 0.8338, 0.0133], ["N", 0.5081, 0.3376, 0.012], ["N", 0.6597, 0.6648, 0.0099], ["N", 0.8368, 0.9987, 0.0101], ["N", 0.6689, 0.1676, 0.0118], ["N", 0.8388, 0.5094, 0.0099], ["N", 0.9998, 0.8376, 0.0122], ["N", 0.9951, 0.3293, 0.012], ["Ga", 0.1664, 0.6662, 0.0502], ["Ga", 0.3303, 0.9992, 0.0514], ["Ga", 0.1686, 0.1651, 0.051], ["Ga", 0.3364, 0.503, 0.051], ["Ga", 0.5002, 0.8315, 0.0508], ["Ga", 0.5016, 0.3343, 0.0492], ["Ga", 0.6667, 0.6663, 0.0482], ["Ga", 0.8336, 0.9996, 0.0485], ["Ga", 0.6696, 0.1698, 0.0501], ["Ga", 0.8343, 0.5028, 0.0481], ["Ga", 0.9985, 0.8326, 0.0494], ["Ga", 0.9966, 0.3331, 0.0503], ["N", 0.0, 0.5, 0.0624], ["N", 0.1667, 0.8333, 0.0624], ["N", 0.0, 0.0, 0.0624], ["N", 0.1667, 0.3333, 0.0624], ["N", 0.3333, 0.6667, 0.0624], ["N", 0.3333, 0.1667, 0.0624], ["N", 0.5, 0.5, 0.0624], ["N", 0.6667, 0.8333, 0.0624], ["N", 0.5, 0.0, 0.0624], ["N", 0.6667, 0.3333, 0.0624], ["N", 0.8333, 0.6667, 0.0624], ["N", 0.8333, 0.1667, 0.0624], ["Ga", 0.0, 0.5, 0.1001], ["Ga", 0.1667, 0.8333, 0.1001], ["Ga", 0.0, 0.0, 0.1001], ["Ga", 0.1667, 0.3333, 0.1001], ["Ga", 0.3333, 0.6667, 0.1001], ["Ga", 0.3333, 0.1667, 0.1001], ["Ga", 0.5, 0.5, 0.1001], ["Ga", 0.6667, 0.8333, 0.1001], ["Ga", 0.5, 0.0, 0.1001], ["Ga", 0.6667, 0.3333, 0.1001], ["Ga", 0.8333, 0.6667, 0.1001], ["Ga", 0.8333, 0.1667, 0.1001], ["N", 0.1667, 0.6667, 0.1124], ["N", 0.3333, 1.0, 0.1124], ["N", 0.1667, 0.1667, 0.1124], ["N", 0.3333, 0.5, 0.1124], ["N", 0.5, 0.8333, 0.1124], ["N", 0.5, 0.3333, 0.1124], ["N", 0.6667, 0.6667, 0.1124], ["N", 0.8333, 1.0, 0.1124], ["N", 0.6667, 0.1667, 0.1124], ["N", 0.8333, 0.5, 0.1124], ["N", 0.0, 0.8333, 0.1124], ["N", 1.0, 0.3333, 0.1124], ["Ga", 0.1667, 0.6667, 0.1501], ["Ga", 0.3333, 1.0, 0.1501], ["Ga", 0.1667, 0.1667, 0.1501], ["Ga", 0.3333, 0.5, 0.1501], ["Ga", 0.5, 0.8333, 0.1501], ["Ga", 0.5, 0.3333, 0.1501], ["Ga", 0.6667, 0.6667, 0.1501], ["Ga", 0.8333, 1.0, 0.1501], ["Ga", 0.6667, 0.1667, 0.1501], ["Ga", 0.8333, 0.5, 0.1501], ["Ga", 0.0, 0.8333, 0.1501], ["Ga", 1.0, 0.3333, 0.1501], ["N", 0.0, 0.5, 0.1625], ["N", 0.1667, 0.8333, 0.1625], ["N", 0.0, 0.0, 0.1625], ["N", 0.1667, 0.3333, 0.1625], ["N", 0.3333, 0.6667, 0.1625], ["N", 0.3333, 0.1667, 0.1625], ["N", 0.5, 0.5, 0.1625], ["N", 0.6667, 0.8333, 0.1625], ["N", 0.5, 0.0, 0.1625], ["N", 0.6667, 0.3333, 0.1625], ["N", 0.8333, 0.6667, 0.1625], ["N", 0.8333, 0.1667, 0.1625], ["Ga", 0.0, 0.5, 0.2002], ["Ga", 0.1667, 0.8333, 0.2002], ["Ga", 0.0, 0.0, 0.2002], ["Ga", 0.1667, 0.3333, 0.2002], ["Ga", 0.3333, 0.6667, 0.2002], ["Ga", 0.3333, 0.1667, 0.2002], ["Ga", 0.5, 0.5, 0.2002], ["Ga", 0.6667, 0.8333, 0.2002], ["Ga", 0.5, 0.0, 0.2002], ["Ga", 0.6667, 0.3333, 0.2002], ["Ga", 0.8333, 0.6667, 0.2002], ["Ga", 0.8333, 0.1667, 0.2002], ["N", 0.1667, 0.6667, 0.2125], ["N", 0.3333, 1.0, 0.2125], ["N", 0.1667, 0.1667, 0.2125], ["N", 0.3333, 0.5, 0.2125], ["N", 0.5, 0.8333, 0.2125], ["N", 0.5, 0.3333, 0.2125], ["N", 0.6667, 0.6667, 0.2125], ["N", 0.8333, 1.0, 0.2125], ["N", 0.6667, 0.1667, 0.2125], ["N", 0.8333, 0.5, 0.2125], ["N", 0.0, 0.8333, 0.2125], ["N", 1.0, 0.3333, 0.2125], ["H", 0.3333, 1.0, 0.2322], ["H", 0.1667, 0.1667, 0.2322], ["H", 0.3333, 0.5, 0.2322], ["H", 0.5, 0.8333, 0.2322], ["H", 0.6667, 0.6667, 0.2322], ["H", 0.6667, 0.1667, 0.2322], ["H", 0.8333, 0.5, 0.2322], ["H", 0.0, 0.8333, 0.2322], ["H", 1.0, 0.3333, 0.2322], ["O", 0.1961, 0.8609, 0.578], ["O", 0.7801, 0.2375, 0.7325], ["O", 0.0021, 0.6301, 0.9199], ["O", 0.6843, 0.3614, 0.853], ["O", 0.9625, 0.3151, 0.6273], ["O", 0.9254, 0.1291, 0.6736], ["O", 0.484, 0.1917, 0.718], ["O", 0.8206, 0.1515, 0.9613], ["O", 0.6416, 0.0379, 0.9044], ["Ca", 0.8761, 0.3587, 0.9392], ["Ca", 0.8012, 0.6907, 0.7129], ["O", 0.3524, 0.626, 0.5784], ["Ca", 0.0093, 0.2967, 0.8399], ["O", 0.0502, 0.5041, 0.9644], ["O", 0.6385, 0.5768, 0.92], ["Ca", 0.2224, 0.0063, 0.9426], ["O", 0.9871, 0.4775, 0.5762], ["Ca", 0.1163, 0.5788, 0.7161], ["Ca", 0.4446, 0.078, 0.5987], ["O", 0.3664, 0.2074, 0.5789], ["O", 0.146, 0.1647, 0.6304], ["O", 0.9426, 0.3192, 0.7974], ["Ca", 0.2917, 0.195, 0.8795], ["Ca", 0.7246, 0.387, 0.7098], ["Ca", 0.5631, 0.1184, 0.7495], ["O", 0.6949, 0.3346, 0.9627], ["O", 0.2752, 0.2996, 0.683], ["O", 0.9595, 0.0958, 0.7512], ["O", 0.8371, 0.6571, 0.8818], ["Ca", 0.8526, 0.9575, 0.9517], ["O", 0.7476, 0.8808, 0.7121], ["Ca", 0.4682, 0.6194, 0.7473], ["O", 0.5862, 0.9226, 0.7497], ["Zr", 0.8214, 0.3304, 0.6002], ["Ca", 0.7602, 0.8899, 0.6658], ["O", 0.528, 0.9995, 0.5704], ["O", 0.3351, 0.0157, 0.6394], ["O", 0.7929, 0.1804, 0.8561], ["Ca", 0.6599, 0.4982, 0.7653], ["O", 0.4407, 0.0831, 0.8741], ["O", 0.3535, 0.6578, 0.7159], ["O", 0.6726, 0.2948, 0.7791], ["Ca", 0.4568, 0.1682, 0.6747], ["O", 0.9946, 0.9843, 0.578], ["O", 0.2994, 0.2135, 0.9209], ["Ca", 0.3416, 0.5507, 0.6783], ["O", 0.7753, 0.9616, 0.6234], ["O", 0.0555, 0.3111, 0.9151], ["O", 0.8054, 0.7249, 0.6706], ["Ca", 0.9847, 0.1477, 0.6017], ["O", 0.6602, 0.1551, 0.6168], ["Ca", 0.9066, 0.0985, 0.8921], ["O", 0.3343, 0.6754, 0.965], ["O", 0.1498, 0.8063, 0.9663], ["Ca", 0.8226, 0.8099, 0.6012], ["O", 0.0727, 0.07, 0.9659], ["Ca", 0.9628, 0.2237, 0.7148], ["Ca", 0.5302, 0.8655, 0.706], ["Ca", 0.5787, 0.0311, 0.9469], ["O", 0.1004, 0.2166, 0.8675], ["O", 0.8192, 0.6502, 0.574], ["Zr", 0.2061, 0.437, 0.8888], ["O", 0.405, 0.1377, 0.9673], ["Ca", 0.7286, 0.2674, 0.8206], ["Zr", 0.6517, 0.98, 0.596], ["Ca", 0.159, 0.9937, 0.6071], ["O", 0.8522, 0.4929, 0.6219], ["O", 0.7223, 0.3482, 0.9055], ["O", 0.3785, 0.4307, 0.8773], ["O", 0.5986, 0.5038, 0.7231], ["Ca", 0.1628, 0.4921, 0.6004], ["O", 0.3536, 0.4012, 0.7608], ["Ca", 0.0352, 0.7932, 0.6644], ["Zr", 0.1183, 0.2724, 0.6591], ["Ca", 0.1909, 0.2849, 0.9467], ["O", 0.0925, 0.4142, 0.6849], ["O", 0.3363, 0.8882, 0.9282], ["O", 0.1022, 0.4866, 0.8635], ["Zr", 0.7668, 0.9241, 0.7492], ["Zr", 0.8492, 0.7031, 0.9196], ["Ca", 0.9235, 0.5201, 0.8802], ["O", 0.6585, 0.8217, 0.5764], ["Ca", 0.9894, 0.4952, 0.6584], ["O", 0.1945, 0.7102, 0.6569], ["Ca", 0.4134, 0.8757, 0.892], ["O", 0.8232, 0.1586, 0.5766], ["O", 0.6773, 0.3192, 0.574], ["Ca", 0.0057, 0.6743, 0.5953], ["O", 0.9908, 0.8087, 0.6246], ["Ca", 0.6162, 0.4994, 0.8783], ["O", 0.5018, 0.7579, 0.6619], ["O", 0.6871, 0.3277, 0.6686], ["Ca", 0.6141, 0.4707, 0.5816], ["Ca", 0.3824, 0.3168, 0.7229], ["O", 0.1636, 0.3207, 0.5786], ["O", 0.8641, 0.5294, 0.7493], ["Ca", 0.4914, 0.6466, 0.9408], ["Ca", 0.7462, 0.1659, 0.6561], ["O", 0.2982, 0.622, 0.9109], ["Zr", 0.6474, 0.1958, 0.8799], ["O", 0.556, 0.5145, 0.6179], ["O", 0.8386, 0.7333, 0.9614], ["Ca", 0.1249, 0.2964, 0.7718], ["O", 0.7128, 0.7324, 0.7606], ["O", 0.9017, 0.9055, 0.9135], ["O", 0.6278, 0.8522, 0.9632], ["O", 0.4644, 0.8665, 0.6155], ["O", 0.2657, 0.4619, 0.6364], ["Ca", 0.3252, 0.3341, 0.6088], ["Ca", 0.708, 0.5231, 0.6488], ["Zr", 0.8773, 0.3692, 0.7628], ["Zr", 0.3893, 0.8665, 0.6499], ["O", 0.423, 0.4465, 0.9646], ["O", 0.9462, 0.5996, 0.6932], ["Ca", 0.5274, 0.3455, 0.9403], ["Ca", 0.4737, 0.6639, 0.618], ["O", 0.0599, 0.4074, 0.7451], ["Zr", 0.1889, 0.6865, 0.9418], ["O", 0.5284, 0.0091, 0.6755]]}, "structure_after_r2scan": {"lattice_angstrom": [[9.567, 5.524, 0.0], [-9.567, 5.524, 0.0], [0.0, 0.0, 51.894]], "sites_fractional": [["Ga", 0.9993, 0.4981, 0.5404], ["Ga", 0.1725, 0.8408, 0.5439], ["Ga", 0.9966, 0.9931, 0.5438], ["Ga", 0.1634, 0.3263, 0.5434], ["Ga", 0.3367, 0.666, 0.5445], ["Ga", 0.3356, 0.1741, 0.5442], ["Ga", 0.4963, 0.502, 0.5316], ["Ga", 0.6616, 0.8335, 0.5409], ["Ga", 0.4993, 0.9984, 0.5368], ["Ga", 0.6716, 0.329, 0.538], ["Ga", 0.8308, 0.6641, 0.5392], ["Ga", 0.8297, 0.1628, 0.5407], ["N", 0.1697, 0.6693, 0.5306], ["N", 0.3331, 0.0073, 0.529], ["N", 0.1653, 0.1623, 0.5302], ["N", 0.3257, 0.495, 0.5284], ["N", 0.495, 0.8267, 0.5274], ["N", 0.5026, 0.3355, 0.5285], ["N", 0.6654, 0.6692, 0.5273], ["N", 0.833, 0.9975, 0.529], ["N", 0.669, 0.1644, 0.5261], ["N", 0.8351, 0.4997, 0.5271], ["N", 0.0009, 0.8313, 0.5292], ["N", 0.9996, 0.3302, 0.5291], ["Ga", 0.1678, 0.6683, 0.4922], ["Ga", 0.3316, 0.0007, 0.4913], ["Ga", 0.1661, 0.1656, 0.4921], ["Ga", 0.3282, 0.4996, 0.4903], ["Ga", 0.4989, 0.8311, 0.4905], ["Ga", 0.4995, 0.3304, 0.49], ["Ga", 0.6692, 0.6699, 0.4895], ["Ga", 0.8342, 0.0001, 0.4914], ["Ga", 0.6679, 0.166, 0.4895], ["Ga", 0.8346, 0.5005, 0.4901], ["Ga", 0.0017, 0.8345, 0.4915], ["Ga", 0.9998, 0.3326, 0.4913], ["N", 0.0, 0.5, 0.4783], ["N", 0.1667, 0.8333, 0.4783], ["N", 0.0, 0.0, 0.4783], ["N", 0.1667, 0.3333, 0.4783], ["N", 0.3333, 0.6667, 0.4783], ["N", 0.3333, 0.1667, 0.4783], ["N", 0.5, 0.5, 0.4783], ["N", 0.6667, 0.8333, 0.4783], ["N", 0.5, 0.0, 0.4783], ["N", 0.6667, 0.3333, 0.4783], ["N", 0.8333, 0.6667, 0.4783], ["N", 0.8333, 0.1667, 0.4783], ["Ga", 0.0, 0.5, 0.4406], ["Ga", 0.1667, 0.8333, 0.4406], ["Ga", 0.0, 0.0, 0.4406], ["Ga", 0.1667, 0.3333, 0.4406], ["Ga", 0.3333, 0.6667, 0.4406], ["Ga", 0.3333, 0.1667, 0.4406], ["Ga", 0.5, 0.5, 0.4406], ["Ga", 0.6667, 0.8333, 0.4406], ["Ga", 0.5, 0.0, 0.4406], ["Ga", 0.6667, 0.3333, 0.4406], ["Ga", 0.8333, 0.6667, 0.4406], ["Ga", 0.8333, 0.1667, 0.4406], ["N", 0.1667, 0.6667, 0.4282], ["N", 0.3333, 1.0, 0.4282], ["N", 0.1667, 0.1667, 0.4282], ["N", 0.3333, 0.5, 0.4282], ["N", 0.5, 0.8333, 0.4282], ["N", 0.5, 0.3333, 0.4282], ["N", 0.6667, 0.6667, 0.4282], ["N", 0.8333, 1.0, 0.4282], ["N", 0.6667, 0.1667, 0.4282], ["N", 0.8333, 0.5, 0.4282], ["N", 0.0, 0.8333, 0.4282], ["N", 1.0, 0.3333, 0.4282], ["Ga", 0.1667, 0.6667, 0.3905], ["Ga", 0.3333, 1.0, 0.3905], ["Ga", 0.1667, 0.1667, 0.3905], ["Ga", 0.3333, 0.5, 0.3905], ["Ga", 0.5, 0.8333, 0.3905], ["Ga", 0.5, 0.3333, 0.3905], ["Ga", 0.6667, 0.6667, 0.3905], ["Ga", 0.8333, 1.0, 0.3905], ["Ga", 0.6667, 0.1667, 0.3905], ["Ga", 0.8333, 0.5, 0.3905], ["Ga", 0.0, 0.8333, 0.3905], ["Ga", 1.0, 0.3333, 0.3905], ["N", 0.0, 0.5, 0.3782], ["N", 0.1667, 0.8333, 0.3782], ["N", 0.0, 0.0, 0.3782], ["N", 0.1667, 0.3333, 0.3782], ["N", 0.3333, 0.6667, 0.3782], ["N", 0.3333, 0.1667, 0.3782], ["N", 0.5, 0.5, 0.3782], ["N", 0.6667, 0.8333, 0.3782], ["N", 0.5, 0.0, 0.3782], ["N", 0.6667, 0.3333, 0.3782], ["N", 0.8333, 0.6667, 0.3782], ["N", 0.8333, 0.1667, 0.3782], ["Ga", 0.0, 0.5, 0.3405], ["Ga", 0.1667, 0.8333, 0.3405], ["Ga", 0.0, 0.0, 0.3405], ["Ga", 0.1667, 0.3333, 0.3405], ["Ga", 0.3333, 0.6667, 0.3405], ["Ga", 0.3333, 0.1667, 0.3405], ["Ga", 0.5, 0.5, 0.3405], ["Ga", 0.6667, 0.8333, 0.3405], ["Ga", 0.5, 0.0, 0.3405], ["Ga", 0.6667, 0.3333, 0.3405], ["Ga", 0.8333, 0.6667, 0.3405], ["Ga", 0.8333, 0.1667, 0.3405], ["N", 0.1667, 0.6667, 0.3281], ["N", 0.3333, 1.0, 0.3281], ["N", 0.1667, 0.1667, 0.3281], ["N", 0.3333, 0.5, 0.3281], ["N", 0.5, 0.8333, 0.3281], ["N", 0.5, 0.3333, 0.3281], ["N", 0.6667, 0.6667, 0.3281], ["N", 0.8333, 1.0, 0.3281], ["N", 0.6667, 0.1667, 0.3281], ["N", 0.8333, 0.5, 0.3281], ["N", 0.0, 0.8333, 0.3281], ["N", 1.0, 0.3333, 0.3281], ["H", 0.3333, 1.0, 0.3085], ["H", 0.1667, 0.1667, 0.3085], ["H", 0.3333, 0.5, 0.3085], ["H", 0.5, 0.8333, 0.3085], ["H", 0.6667, 0.6667, 0.3085], ["H", 0.6667, 0.1667, 0.3085], ["H", 0.8333, 0.5, 0.3085], ["H", 0.0, 0.8333, 0.3085], ["H", 1.0, 0.3333, 0.3085], ["Ga", 0.0037, 0.5036, 0.9984], ["Ga", 0.1616, 0.8277, 0.0007], ["Ga", 0.0188, 0.0111, 0.9994], ["Ga", 0.1678, 0.3357, 0.0077], ["Ga", 0.3289, 0.6675, 0.0002], ["Ga", 0.3483, 0.1675, 0.9986], ["Ga", 0.4887, 0.4908, 0.9982], ["Ga", 0.6563, 0.83, 0.9978], ["Ga", 0.4956, 0.0027, 0.0074], ["Ga", 0.673, 0.34, 0.9976], ["Ga", 0.8344, 0.6779, 0.9953], ["Ga", 0.8293, 0.1616, 0.9969], ["N", 0.1652, 0.6649, 0.0136], ["N", 0.3264, 0.9955, 0.0141], ["N", 0.1821, 0.1748, 0.0132], ["N", 0.3332, 0.5045, 0.0136], ["N", 0.4969, 0.8345, 0.0131], ["N", 0.5065, 0.3365, 0.0122], ["N", 0.659, 0.6634, 0.0099], ["N", 0.8361, 0.9973, 0.0099], ["N", 0.6683, 0.1687, 0.012], ["N", 0.839, 0.5104, 0.0104], ["N", 0.9996, 0.8373, 0.0121], ["N", 0.9947, 0.3288, 0.0118], ["Ga", 0.1662, 0.6663, 0.0502], ["Ga", 0.3302, 0.9992, 0.0512], ["Ga", 0.1687, 0.1655, 0.0507], ["Ga", 0.336, 0.5026, 0.0509], ["Ga", 0.5001, 0.8319, 0.0506], ["Ga", 0.5013, 0.3342, 0.0493], ["Ga", 0.6664, 0.6658, 0.0482], ["Ga", 0.8336, 0.9992, 0.0484], ["Ga", 0.6692, 0.1697, 0.0501], ["Ga", 0.8344, 0.5031, 0.0483], ["Ga", 0.9986, 0.8326, 0.0493], ["Ga", 0.9968, 0.3331, 0.0501], ["N", 0.0, 0.5, 0.0624], ["N", 0.1667, 0.8333, 0.0624], ["N", 0.0, 0.0, 0.0624], ["N", 0.1667, 0.3333, 0.0624], ["N", 0.3333, 0.6667, 0.0624], ["N", 0.3333, 0.1667, 0.0624], ["N", 0.5, 0.5, 0.0624], ["N", 0.6667, 0.8333, 0.0624], ["N", 0.5, 0.0, 0.0624], ["N", 0.6667, 0.3333, 0.0624], ["N", 0.8333, 0.6667, 0.0624], ["N", 0.8333, 0.1667, 0.0624], ["Ga", 0.0, 0.5, 0.1001], ["Ga", 0.1667, 0.8333, 0.1001], ["Ga", 0.0, 0.0, 0.1001], ["Ga", 0.1667, 0.3333, 0.1001], ["Ga", 0.3333, 0.6667, 0.1001], ["Ga", 0.3333, 0.1667, 0.1001], ["Ga", 0.5, 0.5, 0.1001], ["Ga", 0.6667, 0.8333, 0.1001], ["Ga", 0.5, 0.0, 0.1001], ["Ga", 0.6667, 0.3333, 0.1001], ["Ga", 0.8333, 0.6667, 0.1001], ["Ga", 0.8333, 0.1667, 0.1001], ["N", 0.1667, 0.6667, 0.1124], ["N", 0.3333, 1.0, 0.1124], ["N", 0.1667, 0.1667, 0.1124], ["N", 0.3333, 0.5, 0.1124], ["N", 0.5, 0.8333, 0.1124], ["N", 0.5, 0.3333, 0.1124], ["N", 0.6667, 0.6667, 0.1124], ["N", 0.8333, 1.0, 0.1124], ["N", 0.6667, 0.1667, 0.1124], ["N", 0.8333, 0.5, 0.1124], ["N", 0.0, 0.8333, 0.1124], ["N", 1.0, 0.3333, 0.1124], ["Ga", 0.1667, 0.6667, 0.1501], ["Ga", 0.3333, 1.0, 0.1501], ["Ga", 0.1667, 0.1667, 0.1501], ["Ga", 0.3333, 0.5, 0.1501], ["Ga", 0.5, 0.8333, 0.1501], ["Ga", 0.5, 0.3333, 0.1501], ["Ga", 0.6667, 0.6667, 0.1501], ["Ga", 0.8333, 1.0, 0.1501], ["Ga", 0.6667, 0.1667, 0.1501], ["Ga", 0.8333, 0.5, 0.1501], ["Ga", 0.0, 0.8333, 0.1501], ["Ga", 1.0, 0.3333, 0.1501], ["N", 0.0, 0.5, 0.1625], ["N", 0.1667, 0.8333, 0.1625], ["N", 0.0, 0.0, 0.1625], ["N", 0.1667, 0.3333, 0.1625], ["N", 0.3333, 0.6667, 0.1625], ["N", 0.3333, 0.1667, 0.1625], ["N", 0.5, 0.5, 0.1625], ["N", 0.6667, 0.8333, 0.1625], ["N", 0.5, 0.0, 0.1625], ["N", 0.6667, 0.3333, 0.1625], ["N", 0.8333, 0.6667, 0.1625], ["N", 0.8333, 0.1667, 0.1625], ["Ga", 0.0, 0.5, 0.2002], ["Ga", 0.1667, 0.8333, 0.2002], ["Ga", 0.0, 0.0, 0.2002], ["Ga", 0.1667, 0.3333, 0.2002], ["Ga", 0.3333, 0.6667, 0.2002], ["Ga", 0.3333, 0.1667, 0.2002], ["Ga", 0.5, 0.5, 0.2002], ["Ga", 0.6667, 0.8333, 0.2002], ["Ga", 0.5, 0.0, 0.2002], ["Ga", 0.6667, 0.3333, 0.2002], ["Ga", 0.8333, 0.6667, 0.2002], ["Ga", 0.8333, 0.1667, 0.2002], ["N", 0.1667, 0.6667, 0.2125], ["N", 0.3333, 1.0, 0.2125], ["N", 0.1667, 0.1667, 0.2125], ["N", 0.3333, 0.5, 0.2125], ["N", 0.5, 0.8333, 0.2125], ["N", 0.5, 0.3333, 0.2125], ["N", 0.6667, 0.6667, 0.2125], ["N", 0.8333, 1.0, 0.2125], ["N", 0.6667, 0.1667, 0.2125], ["N", 0.8333, 0.5, 0.2125], ["N", 0.0, 0.8333, 0.2125], ["N", 1.0, 0.3333, 0.2125], ["H", 0.3333, 1.0, 0.2322], ["H", 0.1667, 0.1667, 0.2322], ["H", 0.3333, 0.5, 0.2322], ["H", 0.5, 0.8333, 0.2322], ["H", 0.6667, 0.6667, 0.2322], ["H", 0.6667, 0.1667, 0.2322], ["H", 0.8333, 0.5, 0.2322], ["H", 0.0, 0.8333, 0.2322], ["H", 1.0, 0.3333, 0.2322], ["O", 0.1806, 0.8635, 0.5793], ["O", 0.7262, 0.2656, 0.7318], ["O", 0.997, 0.6376, 0.921], ["O", 0.576, 0.3228, 0.8556], ["O", 0.9637, 0.325, 0.6255], ["O", 0.8837, 0.1547, 0.6734], ["O", 0.4262, 0.2088, 0.7201], ["O", 0.8092, 0.1438, 0.9617], ["O", 0.6378, 0.0322, 0.9012], ["Ca", 0.8663, 0.3491, 0.9401], ["Ca", 0.7358, 0.7148, 0.7188], ["O", 0.3451, 0.6327, 0.5785], ["Ca", 0.9776, 0.3068, 0.8381], ["O", 0.0416, 0.5008, 0.9644], ["O", 0.6302, 0.5763, 0.9209], ["Ca", 0.2288, 0.004, 0.9412], ["O", 0.9796, 0.4817, 0.5762], ["Ca", 0.0881, 0.5953, 0.7093], ["Ca", 0.4091, 0.0572, 0.5979], ["O", 0.3693, 0.2216, 0.5796], ["O", 0.1245, 0.166, 0.632], ["O", 0.9007, 0.3659, 0.795], ["Ca", 0.3067, 0.2029, 0.8764], ["Ca", 0.6574, 0.4046, 0.7082], ["Ca", 0.5145, 0.1424, 0.7506], ["O", 0.697, 0.3464, 0.9634], ["O", 0.2335, 0.2904, 0.6835], ["O", 0.9061, 0.1283, 0.7529], ["O", 0.8248, 0.6486, 0.8821], ["Ca", 0.8508, 0.9551, 0.9526], ["O", 0.7067, 0.9149, 0.7145], ["Ca", 0.4147, 0.6389, 0.7493], ["O", 0.5352, 0.9464, 0.7514], ["Zr", 0.8116, 0.3243, 0.5996], ["Ca", 0.7318, 0.9138, 0.667], ["O", 0.5144, 0.9987, 0.5709], ["O", 0.3058, 0.02, 0.6386], ["O", 0.7607, 0.2148, 0.8511], ["Ca", 0.589, 0.5082, 0.7656], ["O", 0.4116, 0.0543, 0.877], ["O", 0.3164, 0.6698, 0.716], ["O", 0.6256, 0.3272, 0.7789], ["Ca", 0.3776, 0.1747, 0.6757], ["O", 0.9778, 0.9732, 0.579], ["O", 0.3028, 0.2121, 0.9186], ["Ca", 0.3317, 0.5576, 0.6803], ["O", 0.7561, 0.9505, 0.6233], ["O", 0.0446, 0.3013, 0.9155], ["O", 0.7842, 0.7533, 0.6772], ["Ca", 0.9701, 0.1409, 0.6014], ["O", 0.6463, 0.1569, 0.6175], ["Ca", 0.8991, 0.0943, 0.8934], ["O", 0.3266, 0.6654, 0.9655], ["O", 0.152, 0.8084, 0.9662], ["Ca", 0.7891, 0.7932, 0.6016], ["O", 0.0732, 0.0685, 0.9656], ["Ca", 0.9078, 0.2444, 0.7144], ["Ca", 0.4865, 0.8824, 0.7073], ["Ca", 0.5738, 0.0134, 0.945], ["O", 0.0751, 0.2248, 0.8656], ["O", 0.7962, 0.6406, 0.5737], ["Zr", 0.1839, 0.4251, 0.8872], ["O", 0.4025, 0.1398, 0.967], ["Ca", 0.6849, 0.3077, 0.8208], ["Zr", 0.6341, 0.9799, 0.5974], ["Ca", 0.1253, 0.9795, 0.6112], ["O", 0.8204, 0.4763, 0.6217], ["O", 0.7154, 0.3388, 0.9051], ["O", 0.3628, 0.4353, 0.8771], ["O", 0.5269, 0.5256, 0.7232], ["Ca", 0.1546, 0.4865, 0.598], ["O", 0.3013, 0.4219, 0.7631], ["Ca", 0.9961, 0.792, 0.6684], ["Zr", 0.0821, 0.2784, 0.6589], ["Ca", 0.1926, 0.279, 0.9449], ["O", 0.0806, 0.4314, 0.6829], ["O", 0.343, 0.8804, 0.9295], ["O", 0.0838, 0.4879, 0.8632], ["Zr", 0.7173, 0.9528, 0.7515], ["Zr", 0.8409, 0.7025, 0.9201], ["Ca", 0.9199, 0.5197, 0.884], ["O", 0.6484, 0.8312, 0.5761], ["Ca", 0.0039, 0.523, 0.6525], ["O", 0.1811, 0.7409, 0.6666], ["Ca", 0.3995, 0.8585, 0.8917], ["O", 0.8114, 0.1544, 0.5769], ["O", 0.676, 0.3175, 0.5729], ["Ca", 0.9821, 0.6698, 0.5941], ["O", 0.9557, 0.7816, 0.6274], ["Ca", 0.5963, 0.507, 0.8791], ["O", 0.4775, 0.7768, 0.6649], ["O", 0.5912, 0.3374, 0.6679], ["Ca", 0.6031, 0.4528, 0.5863], ["Ca", 0.3189, 0.3266, 0.7251], ["O", 0.157, 0.3138, 0.5788], ["O", 0.7941, 0.5567, 0.7459], ["Ca", 0.4805, 0.6378, 0.941], ["Ca", 0.6903, 0.2093, 0.6589], ["O", 0.2744, 0.6092, 0.9112], ["Zr", 0.6188, 0.1868, 0.8793], ["O", 0.5567, 0.5438, 0.619], ["O", 0.8381, 0.7326, 0.9616], ["Ca", 0.0706, 0.3348, 0.7712], ["O", 0.6616, 0.7565, 0.7613], ["O", 0.8904, 0.9027, 0.9138], ["O", 0.623, 0.843, 0.9631], ["O", 0.4446, 0.8738, 0.6175], ["O", 0.2533, 0.4753, 0.6369], ["Ca", 0.3141, 0.3338, 0.6117], ["Ca", 0.7097, 0.5506, 0.6507], ["Zr", 0.8267, 0.4068, 0.7605], ["Zr", 0.3683, 0.8829, 0.6524], ["O", 0.418, 0.4403, 0.965], ["O", 0.8896, 0.5616, 0.6834], ["Ca", 0.5266, 0.3432, 0.9403], ["Ca", 0.4528, 0.671, 0.6198], ["O", 0.0065, 0.4391, 0.7422], ["Zr", 0.1831, 0.6796, 0.9423], ["O", 0.4915, 0.0325, 0.6775]]}, "definitions": "The barrier for holes is the channel's valence edge less the insulator's, and that for electrons is the insulator's conduction edge less the channel's. By our own rule, the glass's valence edge passes over one filled level for every 20 anions, which in oxides usually puts it 0.2 to 0.7 eV under the highest, and with nitrogen can put it further. Its conduction edge passes over up to as many empty levels that are spread over fewer than ten atoms.", "run_times": ["r²SCAN and HSE06 on the channel's crystal (4 atoms): 11 s on 16 vCPUs (Intel Xeon).", "melt, quench and vibrations of the glass with PET-MAD, 6 runs (110 atoms): 1,122 to 1,325 s each on 4 vCPUs (Intel Xeon).", "r²SCAN relaxation of the glass in the DFT code, 6 runs (110 atoms): 124 to 864 s each on 16 vCPUs (AMD EPYC, Intel Xeon).", "levels of the glass in the DFT code, once with HSE06 and twice with dielectric-dependent PBE0, 6 runs (110 atoms): 253 to 514 s each on 16 vCPUs (AMD EPYC, Intel Xeon).", "melt and quench of the insulator on the channel with PET-MAD, 10 runs (287 atoms): 592 to 1,613 s each on 16 vCPUs (AMD EPYC, Intel Xeon).", "r²SCAN relaxation of the stack in the DFT code, 10 runs (377 atoms): 356 to 778 s each on 16 vCPUs (AMD EPYC, Intel Xeon)."]}